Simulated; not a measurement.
{"formula": "Cs2ThW3O12", "space_group": "R-3m", "property": "refractive index and optical absorption", "method": {"name": "r²SCAN with spin–orbit coupling, by independent particles, with the shift that would give HSE06's gap without the coupling, and without excitons, local fields or phonons", "program": "dft", "known_error": "In our tests it missed 15 measured gaps of compounds of Tl, Pb or Bi by 0.4 eV on average, mostly too low, and eight refractive indices were 4% too high."}, "notes": ["Each transition is smeared by 0.1 eV, which limits how well an onset is placed.", "The onsets share the error of HSE06's gap. In our tests on 25 oxides of early transition metals to which it gave 2 to 4 eV, HSE06 missed the measured gap, mostly an edge of absorption, by 0.4 eV on average, and was usually too wide.", "The remaining notes are on the crystal's structure and ground state.", "The gap in r²SCAN is typically 20 to 30% too narrow, by our tests.", "With spin–orbit coupling a gap in r²SCAN is usually too narrow, so it needn't be nearer the real one than the gap without."], "structure": {"cell": {"a": 7.394, "c": 19.232}, "sites": [["Cs", "6c", 0, 0, 0.3824], ["Th", "3a", 0, 0, 0], ["W", "9d", 0.5, 0, 0.5], ["O", "18h", 0.1218, 0.8782, 0.1763], ["O", "18h", 0.1463, 0.8537, 0.9304]], "relaxed_in": "r²SCAN", "starting_structure": "a calculated one from the Alexandria database"}, "values": {"refractive_index_at_long_wavelengths": 2.11, "electronic_permittivity": 4.46, "refractive_index_at_589_nm": 2.2, "refractive_index_at_589_nm_by_polarisation": {"across c": 2.18, "along c": 2.24}, "birefringence_at_long_wavelengths": 0.056, "birefringence_at_589_nm": 0.057, "abbe_number": 17, "onset_of_direct_absorption_at_1_per_μm_eV": 3.92, "onset_above_band_gap_eV": 0.73, "onset_of_direct_absorption_at_10_per_μm_eV": 4.44, "direct_absorption_at_589_nm_per_μm": 0, "efficiency_of_an_ideal_solar_cell_0.5_μm_thick_by_direct_absorption_percent": 0.3}, "ground_state": {"method": "r²SCAN", "program": "dft", "energy_above_hull_meV_per_atom": 60, "magnetic_order": "none"}, "notes_on_the_results": {"notes": ["Every transition is moved up by 0.97 eV, which without the coupling would make the least direct gap 3.50 eV, as in HSE06. The coupling narrows r²SCAN's least direct gap by 0.32 eV, to 2.22 eV, which the shift makes 3.19 eV. It narrows r²SCAN's band gap by 0.31 eV, and the same change turns the 3.50 eV in HSE06 into 3.19 eV.", "Direct absorption that is under 1 per μm, but can still matter in a thick piece, begins at the least direct gap of 3.19 eV.", "Some polarisation reaches 1 per μm at 3.88 eV, and at 3.98 eV all of them do, a spread of 0.10 eV. By axis, it is first reached at 3.88 eV across c and 3.98 eV along c.", "Up to 10 eV, the mean ε₂, smoothed by 0.1 eV, has a peak of 10 at 5.3 eV.", "Sunlight (AM1.5G) offers 1.1 mA/cm² above the band gap of 3.19 eV, of which a film 500 nm thick on a mirror, with no reflection at its front, absorbs 0.1. With only the radiative loss of a perfect absorber with that gap, a film's efficiency would be 0.3%.", "Without the coupling, by the same functional and shift, absorption would reach 1 per μm at 4.04 eV, which is 0.54 eV above its band gap of 3.50 eV; the spread between polarisations would be 0.08 eV; the index at 589 nm would be 2.20; the Abbe number would be 17.7; a film's efficiency would be 0.1%."]}, "run_times": {"this_property": ["r²SCAN single point (18 atoms, 3×3×3 k-mesh): 9 s on 4 vCPUs (Intel Xeon).", "HSE06 single point with band energies (18 atoms, 3×3×3 k-mesh, bands at 3 k-points): 31 s on 16 vCPUs (Intel Xeon).", "r²SCAN+SOC single point with band energies (18 atoms, 3×3×3 k-mesh, with a search for the band edges over many further k-points): 11 s on 16 vCPUs (Intel Xeon).", "r²SCAN+SOC single point with independent-particle optics (18 atoms, 50 k-points, 3,200-point k-mesh for the optics, 322 bands): 19 min on 16 vCPUs (Intel Xeon).", "r²SCAN single point with independent-particle optics (18 atoms, 50 k-points, 3,200-point k-mesh for the optics, 161 bands): 2.0 min on 16 vCPUs (Intel Xeon).", "r²SCAN single point with independent-particle optics (18 atoms, 4×4×4 k-mesh, 161 bands, k·p interpolation between the k-points): 91 s on 4 vCPUs (Intel Xeon).", "Together these used 5.8 vCPU-hours."]}}